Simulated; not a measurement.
{"formula": "Mg6Sn2N", "space_group": "Fm-3m", "property": "plasma frequency and Fermi velocity", "method": {"name": "r²SCAN", "program": "The DFT code and BoltzTraP2 26.3.1", "known_error": "In our tests on 28 metals, its plasma frequencies missed the measured ones by 13% in the median and were mostly too high, most of all in the magnets Fe and FeSn, at 1.7 and 2.6 times the measured."}, "notes": ["BoltzTraP2 interpolated the bands from 680 irreducible k-points. The sums over the Fermi surface are at 300 K, without spin–orbit coupling. The plasma frequency is Drude's, unscreened. All electrons are taken to have one mean free path λ, which isn't calculated. Correlations that make electrons heavier are left out."], "values": {"plasma_frequency_eV": 3.49, "rms_fermi_velocity_1e5_m_per_s": 5.19, "resistivity_times_mean_free_path_1e-16_ohm_m2": 23.0}, "structure": {"cell": {"a": 8.819}, "sites": [["Mg", "24e", 0.2429, 0, 0], ["Sn", "8c", 0.25, 0.25, 0.25], ["N", "4a", 0, 0, 0]], "relaxed_in": "r²SCAN", "starting_structure": "a calculated one from the Alexandria database"}, "ground_state": {"method": "r²SCAN", "program": "dft", "energy_above_hull_meV_per_atom": 53, "magnetic_order": "none"}, "notes_on_the_results": {"notes": ["On their own k-mesh, these sums have 0.33 states per eV and atom at the Fermi level."]}, "run_times": {"this_property": ["r²SCAN single point with band energies, 3 runs (9 atoms, 7×7×7 k-mesh): from 6 s (bands at 22 k-points) to 13 s (bands at 120 k-points) on 4 vCPUs (AMD EPYC), summing to 27 s.", "r²SCAN single point with band energies, 6 runs (9 atoms, 7×7×7 k-mesh): from 8 s (bands at 286 k-points) to 13 s (bands at 680 k-points) on 16 vCPUs (AMD EPYC), summing to 64 s.", "BoltzTraP2, band interpolation and Boltzmann transport, 5 runs (9 atoms, 3 bands): from 5 s (120 irreducible k-points) to 10 s (680 irreducible k-points) on 4 vCPUs (AMD EPYC), summing to 35 s.", "Together these used 21 vCPU-minutes."]}}